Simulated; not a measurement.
{"property": "binding energies and charge levels of a defect pair", "host": "anatase TiO₂", "formula": "TiO2", "space_group": "I4_1/amd", "defect": "N on a site of O next to an interstitial H", "symbol": "N_O–H_i", "method": "The defects' values and the gaps are calculated by DFT, and not measured. The main ones are the hybrid HSE06's, with r²SCAN's beside them where those were obtained. The program is the DFT code, a plane-wave PAW code, at 420 eV, with one mean-value k-point in each supercell. In every functional the cell is held at r²SCAN's lattice, and the host's sites and the distances between them are r²SCAN's. At each charge r²SCAN relaxed many starts in the small cell (sites, bonds made or broken, spins and random moves), and the best of those in the main cell. HSE06 then relaxed the best few at the charges that might be stable, with further starts where a carrier might settle on one atom. Charged cells have Kumagai and Oba's correction (Phys. Rev. B 89, 195205), by our own code, with the static permittivity. Band edges are the perfect crystal's in the same functional, a hybrid's from a coarse mesh plus r²SCAN's change to a fine one, and they aren't shifted to the measured gap. As a check of the size, r²SCAN's lowest structures were relaxed again in the large cell. There is no spin–orbit coupling, dispersion term or vibrational energy. Each run's spin is collinear and fixed. Open shells with no net spin were tried only on dangling bonds in a covalent crystal, or where some moments had turned over by themselves. Holes on separate anions were mostly tried only with parallel spins, so their net spin is undecided.", "known_error": "Against 60 measured levels of pairs, most of them in Si and none a deep one in an oxide, this method's HSE06 missed by 0.09 eV on average and by at most 0.42, so close levels or spins may be in the wrong order, and 14 of the 60 came out metastable or at or beyond a band's edge. Against 18 measured binding energies HSE06 missed by 0.21 eV on average and by at most 0.74, nearly always binding too strongly. Other functionals' values weren't checked against measurements. Levels in wide-gap oxides and nitrides are probably less sure, since they move with the share of exact exchange. The large cell moved about 95% of r²SCAN's levels and bindings by 0.09 eV or less, though it tends to move a layered host's further. Searching 61 defects again, with three times the random moves, found a lower state in HSE06 for 5 of them, by 0.2 to 0.5 eV, and at 7 of 183 stable charges.", "definitions": "The two parts are nearest neighbours of their kinds of site, and an interstitial lies beside its partner or on an atom beside it. A binding energy is the separate parts' energy less the pair's, so it's positive where they attract. At a fixed charge the parts share it in the cheapest way that their counted states allow, which may leave a hole (h⁺) or an electron (e⁻) to the crystal. At a given Fermi level each has its own stable charge, and electrons come and go at that level. A neutral defect is the lowest of its neutral state and its charged ones with their carriers given to the crystal, at the band's edge or self-trapped. Each charge has the lowest sites, shape and spin that were found for it, so a level may join states on unlike sites. Levels are thermodynamic. Stable charges, structures and unlabelled values are HSE06's. A level at or just beyond an edge is of a localised state, and may lie inside the real gap, above all where HSE06's is too narrow. Another functional's values are for the same charges, from its own valence band, and may lie outside its own gap. They're left out where no such state was obtained in it, or its lowest isn't counted. A state isn't counted if a carrier has over 30% of its weight spread on the far half of the atoms, so shallow, hydrogen-like levels are missing, and such a donor or acceptor shows as charged across the gap. Nor is one in which the host breaks down at an extreme charge, by joining its anions with more holes than the parts bring or by further atoms leaving their sites, though most that have a milder charge's shape do count, as do most pairs with v_O at +2. Such states weren't searched in full. A state's energy is its cell's less the perfect cell's, with its electrons exchanged at the valence band's top and no reservoir for its atoms. Its nearest atoms are in Å from its middle. An atom's moment is the spin in its share of the cell, which can be a neighbour's dangling bond's. A small v is a vacancy.", "notes_with_values_in_HSE06_unless_they_name_another_method": ["Some of these results are doubtful; see the notes after them."], "band_gap_eV": {"HSE06": 3.65, "r2SCAN": 2.53}, "binding_energies": {"at_fixed_charge": [{"reaction": "N_O(+7) + H_i(+1) → N_O–H_i(+8)", "binding_eV": {"HSE06": -0.44, "r2SCAN": -0.19}}, {"reaction": "N_O(+5) + H_i(+1) → N_O–H_i(+6)", "binding_eV": {"HSE06": -0.17, "r2SCAN": -0.16, "r2SCAN_in_the_large_cell": -0.28}}, {"reaction": "N_O(-1) + H_i(+1) → N_O–H_i(0)", "binding_eV": {"HSE06": 0.54, "r2SCAN": 0.55, "r2SCAN_in_the_large_cell": 0.56}}], "by_fermi_level_in_HSE06": [{"fermi_level": "the host's own trapped hole's", "reaction": "N_O(+7) + H_i(+1) → N_O–H_i(+8)", "binding_eV": {"HSE06": -0.44}}, {"fermi_level": "mid-gap", "reaction": "N_O(+5) + H_i(+1) → N_O–H_i(+6)", "binding_eV": {"HSE06": -0.17}}, {"fermi_level": "the conduction band's bottom", "reaction": "N_O(-1) + H_i(+1) → N_O–H_i(0)", "binding_eV": {"HSE06": 0.54}}], "between_neutral_defects_in_HSE06": {"binding_eV": {"HSE06": 2.51}, "with_their_carriers_in_the_crystal": ["H_i(+1)"]}}, "stable_charges_in_HSE06": [8, 6, 0], "charge_transition_levels": [{"transition": "(+8/+6)", "above_valence_band_eV": {"HSE06": 1.29, "r2SCAN": 0.58}, "below_conduction_band_in_HSE06_eV": 2.36}, {"transition": "(+6/0)", "above_valence_band_eV": {"HSE06": 2.0, "r2SCAN": 1.19, "r2SCAN_in_the_large_cell": 1.17}, "below_conduction_band_in_HSE06_eV": 1.65}], "levels_of_metastable_charges_between": [{"transition": "(+8/+7)", "above_valence_band_eV": {"HSE06": 1.76, "r2SCAN": 1.01}, "below_conduction_band_in_HSE06_eV": 1.89}, {"transition": "(+7/+6)", "above_valence_band_eV": {"HSE06": 0.81, "r2SCAN": 0.14}, "below_conduction_band_in_HSE06_eV": 2.83}, {"transition": "(+6/+5)", "above_valence_band_eV": {"HSE06": 2.29, "r2SCAN": 1.34}, "below_conduction_band_in_HSE06_eV": 1.36}, {"transition": "(+5/+4)", "above_valence_band_eV": {"HSE06": 2.23, "r2SCAN": 1.51}, "below_conduction_band_in_HSE06_eV": 1.42}, {"transition": "(+4/+3)", "above_valence_band_eV": {"HSE06": 1.89, "r2SCAN": 1.11}, "below_conduction_band_in_HSE06_eV": 1.76}, {"transition": "(+3/+2)", "above_valence_band_eV": {"HSE06": 1.75, "r2SCAN": 1.03}, "below_conduction_band_in_HSE06_eV": 1.9}, {"transition": "(+2/+1)", "above_valence_band_eV": {"HSE06": 2.52, "r2SCAN": 1.49}, "below_conduction_band_in_HSE06_eV": 1.13}, {"transition": "(+1/0)", "above_valence_band_eV": {"HSE06": 1.31, "r2SCAN": 0.67}, "below_conduction_band_in_HSE06_eV": 2.33}], "parts_alone": {"N_O": {"stable_charges_in_HSE06": [7, 5, -1], "charge_transition_levels": [{"transition": "(+7/+5)", "above_valence_band_eV": {"HSE06": 1.42, "r2SCAN": 0.59, "r2SCAN_in_the_large_cell": 0.5}, "below_conduction_band_in_HSE06_eV": 2.22}, {"transition": "(+5/-1)", "above_valence_band_eV": {"HSE06": 2.12, "r2SCAN": 1.31, "r2SCAN_in_the_large_cell": 1.31}, "below_conduction_band_in_HSE06_eV": 1.53}], "levels_of_metastable_charges_between": [{"transition": "(+7/+6)", "above_valence_band_eV": {"HSE06": 1.9, "r2SCAN": 1.02, "r2SCAN_in_the_large_cell": 0.95}, "below_conduction_band_in_HSE06_eV": 1.74}, {"transition": "(+6/+5)", "above_valence_band_eV": {"HSE06": 0.94, "r2SCAN": 0.16, "r2SCAN_in_the_large_cell": 0.05}, "below_conduction_band_in_HSE06_eV": 2.71}, {"transition": "(+5/+4)", "above_valence_band_eV": {"HSE06": 2.27, "r2SCAN": 1.37, "r2SCAN_in_the_large_cell": 1.41}, "below_conduction_band_in_HSE06_eV": 1.38}, {"transition": "(+4/+3)", "above_valence_band_eV": {"HSE06": 2.41, "r2SCAN": 1.52, "r2SCAN_in_the_large_cell": 1.49}, "below_conduction_band_in_HSE06_eV": 1.24}, {"transition": "(+3/+2)", "above_valence_band_eV": {"HSE06": 1.83, "r2SCAN": 1.21, "r2SCAN_in_the_large_cell": 1.17}, "below_conduction_band_in_HSE06_eV": 1.82}, {"transition": "(+2/+1)", "above_valence_band_eV": {"HSE06": 2.68, "r2SCAN": 1.79}, "below_conduction_band_in_HSE06_eV": 0.96}, {"transition": "(+1/0)", "above_valence_band_eV": {"HSE06": 1.83, "r2SCAN": 0.98}, "below_conduction_band_in_HSE06_eV": 1.82}, {"transition": "(0/-1)", "above_valence_band_eV": {"HSE06": 1.68, "r2SCAN": 0.99, "r2SCAN_in_the_large_cell": 1.0}, "below_conduction_band_in_HSE06_eV": 1.97}]}, "H_i": {"stable_charges_in_HSE06": [1], "charge_transition_levels": []}}, "states": [{"method": "HSE06", "charge": 8, "stable_for_fermi_levels_eV": [0.0, 1.29], "net_spin_μB": 0, "structure": "One O lies between the sites, with 1 N at 1.20 Å, 4 O at 2.13 to 2.60 Å and 1 Ti at 2.21 Å. One H lies between the sites, with 1 O at 0.97 Å. One N lies between the sites, with 3 O at 1.20 to 1.25 Å and 1 Ti at 2.67 Å. A 3-fold site of O is empty, 1.33 Å from the O, 4.42 Å from the H and 2.15 Å from the N. A 3-fold site of O is empty, 1.65 Å from the O, 3.19 Å from the H and 2.26 Å from the N. The two empty sites are 2.79 Å apart. Of the host's other atoms, these have drawn apart: Ti–O from 1.99 to 2.63 Å, Ti–O from 1.93 to 2.56 Å, Ti–O from 1.99 to 2.65 Å and Ti–O from 1.93 to 2.81 Å.", "energy_eV": {"HSE06": 153.464}, "of_which_Kumagai_Oba_correction_eV": 2.093, "nearest_atoms": ["O -0.49 -0.04 0.53", "H 1.50 0.37 -2.14", "N 0.43 0.73 0.55", "O 0.54 0.40 -2.27", "O 1.62 0.40 0.59", "O 0.23 1.97 0.54", "O 1.58 -1.63 -1.04", "O -1.75 1.94 2.23", "Ti -1.93 -1.72 0.52", "Ti -1.90 2.56 0.51", "Ti -1.67 0.34 3.15", "Ti 2.38 -1.72 0.59", "Ti 0.10 -1.65 -2.09", "O 1.99 2.39 -1.31", "O 3.77 0.37 -2.26", "O -1.70 -1.37 2.36", "O -1.57 -1.49 -1.33", "Ti 0.22 2.46 -2.06", "O 2.10 0.44 -4.70", "Ti 0.19 0.39 -4.43", "Ti 2.36 2.57 0.56"], "next_state_found": {"method": "HSE06", "higher_by_eV": {"HSE06": 0.28}, "net_spin_μB": 0, "structure": "One O lies between the sites, with 1 N at 1.20 Å, 4 O at 2.13 to 2.60 Å and 1 Ti at 2.22 Å. One H lies between the sites, with 1 O at 0.98 Å. One N lies between the sites, with 3 O at 1.20 to 1.26 Å and 1 Ti at 2.69 Å. A 3-fold site of O is empty, 1.74 Å from the O, 4.53 Å from the H and 2.26 Å from the N. A 3-fold site of O is empty, 1.22 Å from the O, 2.67 Å from the H and 2.11 Å from the N. The two empty sites are 2.79 Å apart. Of the host's other atoms, these have drawn apart: Ti–O from 1.99 to 2.62 Å, Ti–O from 1.93 to 2.82 Å and Ti–O from 1.99 to 2.65 Å."}}, {"method": "HSE06", "charge": 7, "stable_for_fermi_levels_eV": null, "net_spin_μB": 1, "structure": "One H lies between the sites, with 1 O at 0.97 Å. One N lies between the sites, with 3 O at 1.29 to 1.32 Å and 1 Ti at 2.71 Å. A 3-fold site of O is empty, 3.29 Å from the H and 2.23 Å from the N. Those two atoms are 2.92 Å apart. Of the host's other atoms, these have drawn apart: O–Ti from 1.93 to 2.69 Å and O–Ti from 1.93 to 2.54 Å. Its largest moments, in μB, are 0.48 on N, 0.17 on O, 0.15 on O and 0.13 on O.", "energy_eV": {"HSE06": 155.221}, "of_which_Kumagai_Oba_correction_eV": 1.523}, {"method": "HSE06", "charge": 6, "stable_for_fermi_levels_eV": [1.29, 2.0], "net_spin_μB": 0, "structure": "One H lies between the sites, with 1 O at 0.98 Å. One N lies between the sites, with 2 O at 1.24 to 1.25 Å and 1 Ti at 2.70 Å. A 3-fold site of O is empty, 3.32 Å from the H and 2.07 Å from the N. Those two atoms are 2.91 Å apart. Of the host's other atoms, these have drawn apart: Ti–O from 1.99 to 2.64 Å, O–Ti from 1.99 to 2.72 Å and Ti–O from 1.93 to 2.75 Å.", "energy_eV": {"HSE06": 156.035}, "of_which_Kumagai_Oba_correction_eV": 1.11, "nearest_atoms": ["H 0.62 0.81 -1.68", "N 0.69 -0.23 1.04", "O 0.59 -0.16 -1.77", "O 1.89 -0.52 1.07", "O 0.55 1.02 1.07", "O -1.22 -2.01 -0.55", "O 0.57 2.95 -1.73", "Ti -1.47 -0.51 -1.52", "O -1.44 1.15 -0.69", "O 2.60 1.17 -0.78", "Ti -1.28 -2.77 1.12", "Ti -1.53 1.63 1.11", "Ti 2.63 -0.60 -1.54", "O 0.58 1.29 -4.19", "O 0.59 -2.75 1.53", "Ti 0.56 -0.61 -3.89", "Ti 2.73 1.55 1.08"], "next_state_found": {"method": "HSE06", "higher_by_eV": {"HSE06": 0.03}, "net_spin_μB": 0, "structure": "One H lies between the sites, with 1 O at 0.97 Å. One N lies between the sites, with 2 O at 1.24 to 1.25 Å and 1 Ti at 2.70 Å. A 3-fold site of O is empty, 3.24 Å from the H and 2.07 Å from the N. Those two atoms are 2.84 Å apart. Of the host's other atoms, these have drawn apart: Ti–O from 1.99 to 2.62 Å, O–Ti from 1.99 to 2.71 Å and Ti–O from 1.93 to 2.55 Å."}}, {"method": "HSE06", "charge": 5, "stable_for_fermi_levels_eV": null, "net_spin_μB": 1, "structure": "One H lies between the sites, with 1 O at 0.97 Å. One N lies between the sites, with 2 O at 1.35 to 1.36 Å and 1 Ti at 2.68 Å. A 3-fold site of O is empty, 3.28 Å from the H and 1.98 Å from the N. Those two atoms are 2.85 Å apart. Of the host's other atoms, these have drawn apart: Ti–O from 1.93 to 2.58 Å. Its largest moments, in μB, are 0.68 on N, 0.12 on O and 0.12 on O.", "energy_eV": {"HSE06": 158.323}, "of_which_Kumagai_Oba_correction_eV": 0.744}, {"method": "HSE06", "charge": 4, "stable_for_fermi_levels_eV": null, "net_spin_μB": 0, "structure": "One N lies between the sites, with 1 H at 1.03 Å, 2 O at 1.38 to 1.39 Å and 2 Ti at 2.31 to 2.38 Å. One H lies between the sites, with 1 N at 1.03 Å and 3 O at 1.66 to 1.96 Å. A 3-fold site of O is empty, 1.48 Å from the N and 1.81 Å from the H. Those two atoms are 1.03 Å apart. Of the host's other atoms, these have drawn apart: O–Ti from 1.99 to 2.99 Å and Ti–O from 1.99 to 2.75 Å.", "energy_eV": {"HSE06": 160.554}, "of_which_Kumagai_Oba_correction_eV": 0.495}, {"method": "HSE06", "charge": 3, "stable_for_fermi_levels_eV": null, "net_spin_μB": 1, "structure": "One N lies between the sites, with 1 H at 1.03 Å, 1 O at 1.32 Å and 1 Ti at 2.05 Å. One H lies between the sites, with 1 N at 1.03 Å and 3 O at 1.89 to 1.95 Å. A 3-fold site of O is empty, 1.42 Å from the N and 1.85 Å from the H. Those two atoms are 1.03 Å apart. Of the host's other atoms, these have drawn apart: Ti–O from 1.93 to 2.82 Å. Its largest moments, in μB, are 0.65 on N and 0.23 on O.", "energy_eV": {"HSE06": 162.443}, "of_which_Kumagai_Oba_correction_eV": 0.316}, {"method": "HSE06", "charge": 2, "stable_for_fermi_levels_eV": null, "net_spin_μB": 0, "structure": "One N lies 0.45 Å from a 3-fold site of O, with 1 H at 1.02 Å, 1 O at 1.46 Å and 3 Ti at 2.07 to 2.39 Å. One H lies between the sites, with 1 N at 1.02 Å and 4 O at 1.97 to 2.30 Å. Those two atoms are 1.02 Å apart. Of the host's other atoms, these have drawn apart: Ti–O from 1.93 to 2.98 Å.", "energy_eV": {"HSE06": 164.192}, "of_which_Kumagai_Oba_correction_eV": 0.156}, {"method": "HSE06", "charge": 1, "stable_for_fermi_levels_eV": null, "net_spin_μB": 1, "structure": "One N lies 0.47 Å from a 3-fold site of O, with 1 H at 1.02 Å, 3 Ti at 2.07 to 2.47 Å and 4 O at 2.55 to 2.61 Å. One H lies between the sites, with 1 N at 1.02 Å, 4 O at 2.21 to 2.63 Å and 2 Ti at 2.50 Å. Those two atoms are 1.02 Å apart. Its largest moments, in μB, are 0.77 on N.", "energy_eV": {"HSE06": 166.708}, "of_which_Kumagai_Oba_correction_eV": 0.04}, {"method": "HSE06", "charge": 0, "stable_for_fermi_levels_eV": [2.0, 3.65], "net_spin_μB": 0, "structure": "One N lies on a 3-fold site of O, with 1 H at 1.02 Å, 3 Ti at 2.00 to 2.04 Å and 2 O at 2.52 Å. One H lies between the sites, with 1 N at 1.02 Å, 4 O at 2.19 to 2.60 Å and 3 Ti at 2.38 to 2.49 Å. Those two atoms are 1.02 Å apart.", "energy_eV": {"HSE06": 168.022}, "of_which_Kumagai_Oba_correction_eV": 0, "nearest_atoms": ["N -0.51 0.00 -0.04", "H 0.51 0.00 0.04", "Ti -0.83 -1.94 0.35", "Ti -0.83 1.94 0.35", "Ti -0.81 0.00 -2.06", "O 1.10 -1.98 0.77", "O 1.10 1.98 0.77", "O 2.88 0.00 -0.08", "O -0.86 1.91 -1.65", "O -0.86 -1.91 -1.65", "O 1.08 0.00 -2.50"], "next_state_found": {"method": "HSE06", "higher_by_eV": {"HSE06": 0.45}, "net_spin_μB": 0, "structure": "One H lies between the sites, with 1 O at 0.97 Å. One N lies on a 3-fold site of O, with 3 Ti at 1.84 to 1.92 Å. Those two atoms are 4.05 Å apart."}}], "search": {"charges_tried": [-2, -1, 0, 1, 2, 3, 4, 5, 6, 7, 8], "r2SCAN_relaxations_in_the_small_cell": 700, "r2SCAN_relaxations_in_the_main_cell": 85, "HSE06_relaxations": 43}, "host_crystal": {"lattice": "relaxed in r²SCAN", "primitive_cell_Å": ["-3.7778 0.0000 0.0000", "0.0000 -3.7778 0.0000", "1.8889 1.8889 4.7916"], "atoms_Å": ["Ti 0.0000 -0.9445 1.1979", "Ti -1.8889 -0.9445 3.5937", "O 0.0000 -2.8334 0.7885", "O -1.8889 0.9445 4.0031", "O 0.0000 -0.9445 3.1843", "O -1.8889 -0.9445 1.6073"], "static_permittivity_in_r2SCAN_xx_yy_zz": [57.0, 57.0, 27.0], "supercells": {"small": {"atoms": 72, "nearest_image_Å": 9.6}, "main": {"atoms": 162, "nearest_image_Å": 12.8, "matrix": [[2, -1, 2], [1, -2, -2], [4, 1, 1]], "k_point": [0.23, -0.23, -0.208]}, "large": {"atoms": 324, "nearest_image_Å": 16.5}}}, "notes_on_the_results": {"notes_with_values_in_HSE06_unless_they_name_another_method": ["N_O–H_i(+8) has more of the host's atoms off their sites than at 0, so its further carriers may be held by the rearranged host as much as by the defect.", "N_O–H_i(+8) fits a point charge poorly, so its correction may be off by 0.3 eV, by a rough estimate.", "N_O–H_i(+6) fits a point charge poorly, so its correction may be off by 0.2 eV, by a rough estimate.", "N_O–H_i(+8) has a state in which atoms of the host have joined or left their sites, which isn't counted, whether the host or a guest holds the further holes. It would lie under the less positive charges for a Fermi level below 1.35 eV. The state that is given lies 0.14 eV above it.", "N_O(+7) has more of the host's atoms off their sites than at -1, so its further carriers may be held by the rearranged host as much as by the defect.", "N_O(+7) fits a point charge poorly, so its correction may be off by 0.2 eV, by a rough estimate.", "N_O(+7) has a state in which atoms of the host have joined or left their sites, which isn't counted, whether the host or a guest holds the further holes. It would lie under the less positive charges for a Fermi level below 1.62 eV. The state that is given lies 0.39 eV above it.", "In HSE06 the host traps a hole by itself, 0.51 eV from the band's edge, so a further one that a defect holds no more than 0.05 eV deeper isn't counted."]}, "run_times": ["search of many r²SCAN relaxations, four at a time, in the small cell, 14 runs (72 to 73 atoms): 589 to 2,586 s each on 16 vCPUs (AMD EPYC, Intel Xeon).", "r²SCAN relaxation, in the main cell, 86 runs: 55 to 569 s each on 8 vCPUs (AMD EPYC).", "HSE06 band edges, in the primitive cell (6 atoms): 9 s on 32 vCPUs (AMD EPYC).", "r²SCAN band edges, in the primitive cell, 2 runs (6 atoms): 6 to 23 s each on 32 vCPUs (AMD EPYC).", "HSE06 relaxation, in the main cell, 44 runs: 6 to 34 s each on one H100.", "r²SCAN relaxation, in the large cell, 4 runs: 5 to 10 s each on one H100."]}